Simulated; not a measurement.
{"formula": "BaSrAl", "space_group": "Cmcm", "property": "electric field gradients and quadrupole couplings", "method": {"name": "r²SCAN", "program": "dft", "known_error": "These runs use the DFT code's usual PAW data, as the ground state did."}, "notes": ["The gradients are for atoms at rest. Vzz is the tensor's principal value of largest size. A coupling is the size of eQVzz/h, for the isotope's tabulated quadrupole moment Q (Stone, IAEA, INDC(NDS)-0833, 2021).", "The gradients are those of the magnetic state, whose order, uneven filling of the orbitals or slight distortion can give a site a gradient or an asymmetry that the structure's symmetry forbids. Where it makes a site's atoms differ, the largest is given. An NQR line leaves out the hyperfine field of that order, which would split it."], "caution": "Some of these results are doubtful; see the notes after them.", "values": {"sites": {"Ba": {"Vzz_1e21_V_per_m2": 5.53, "asymmetry": 0.72, "isotope": "137Ba", "quadrupole_coupling_size_MHz": 31.6, "highest_NQR_line_MHz": 17.1}, "Sr": {"Vzz_1e21_V_per_m2": -2.24, "asymmetry": 0.06, "isotope": "87Sr", "quadrupole_coupling_size_MHz": 16.5, "highest_NQR_line_MHz": 2.75}, "Al": {"Vzz_1e21_V_per_m2": -1.47, "asymmetry": 0.14, "Vzz_axis": "along c", "isotope": "27Al", "quadrupole_coupling_size_MHz": 5.2, "highest_NQR_line_MHz": 1.55}}}, "structure": {"cell": {"a": 5.263, "b": 21.884, "c": 4.652}, "sites": [["Ba", "4c", 0, 0.0816, 0.25], ["Sr", "4c", 0, 0.3055, 0.25], ["Al", "4c", 0, 0.4697, 0.25]], "relaxed_in": "r²SCAN", "starting_structure": "a calculated one from the Alexandria database"}, "ground_state": {"method": "r²SCAN", "program": "dft", "energy_above_hull_meV_per_atom": null, "magnetic_order": "ferromagnetic", "kind_of_order_is_decided_in_this_method": false}, "notes_on_the_results": {"notes": ["At Ba and Sr, a coarser mesh of k-points may change the gradient by up to a quarter, or by 0.04 × 10²¹ V/m² where it is small.", "The remaining notes are on the crystal's structure and ground state.", "The magnetic order is undecided, since a rougher run with opposed spins, which are slight within the atomic spheres, ended near or below parallel spins and wasn't followed up. DFT often gives a metal weak moments that the real one lacks, so this one's may not be real.", "We don't give the energy above the hull, which is in doubt."]}, "run_times": {"this_property": ["r²SCAN single point with electric field gradients (6 atoms, 1,512 k-points, spin-polarised): 4.8 min on 4 vCPUs (Intel Xeon).", "r²SCAN single point with electric field gradients on a coarser k-mesh as a check (6 atoms, 672 k-points, spin-polarised): 2.6 min on 4 vCPUs (Intel Xeon).", "Together these used 29 vCPU-minutes."]}}